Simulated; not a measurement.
{"formula": "Ti6Ir5Zn", "space_group": "C2/m", "property": "Mössbauer parameters", "of": {"nucleus": "193Ir"}, "method": {"name": "r²SCAN", "program": "dft", "known_error": "These runs use's own PAW data, which differ from the ground state's."}, "notes": ["Spin–orbit coupling is left out, which can move the gradients at and beside Ir. In our tests it moved some heavy elements' by next to nothing, and Bi's in Bi₂Se₃ by over half."], "values": {"sites": {"Ir1": {"isomer_shift_mm_per_s": 1.41, "quadrupole_splitting_mm_per_s": 1.27, "Vzz_1e21_V_per_m2": 7.59, "asymmetry": 0.74, "Vzz_axis": "at 36° to its shortest bond (to Ti)"}, "Ir2": {"isomer_shift_mm_per_s": 1.37, "quadrupole_splitting_mm_per_s": 1.01, "Vzz_1e21_V_per_m2": 6.1, "asymmetry": 0.69, "Vzz_axis": "at 42° to its shortest bond (to Ti)"}, "Ir3": {"isomer_shift_mm_per_s": 1.61, "quadrupole_splitting_mm_per_s": -2.89, "Vzz_1e21_V_per_m2": -18.6, "asymmetry": 0.17, "Vzz_axis": "at 62° to its shortest bond (to Ti)"}}, "mean_isomer_shift_mm_per_s": 1.47}, "structure": {"cell": {"a": 13.833, "b": 5.897, "c": 4.518, "beta": 103.33}, "sites": [["Ti", "4g", 0, 0.2518, 0], ["Ti", "8j", 0.1731, 0.2487, 0.6389], ["Ir", "2c", 0, 0, 0.5], ["Ir", "4i", 0.1586, 0, 0.1226], ["Ir", "4i", 0.3437, 0, 0.8937], ["Zn", "2d", 0, 0.5, 0.5]], "relaxed_in": "r²SCAN", "starting_structure": "a calculated one from the Alexandria database"}, "ground_state": {"method": "r²SCAN", "program": "dft", "energy_above_hull_meV_per_atom": 3, "magnetic_order": "none"}, "notes_on_the_results": {"notes": ["The parameters are for atoms at rest. Velocities are for the γ ray of 73 keV. The splitting has the sign of eQVzz, for the ground level's tabulated quadrupole moment Q of +751 mb (Stone, IAEA, INDC(NDS)-0833, 2021). A site's number counts its element's sites in the structure's order.", "By Löwdin's projections in the DFT code, Ir1's d orbitals hold 8.00 electrons, and dxy + dx²−y² − (dxz + dyz)/2 − dz² is +0.04, with z along the axis of Vzz; Ir2's d orbitals hold 8.00 electrons, and dxy + dx²−y² − (dxz + dyz)/2 − dz² is 0.00, with z along the axis of Vzz; Ir3's d orbitals hold 7.98 electrons, and dxy + dx²−y² − (dxz + dyz)/2 − dz² is −0.10, with z along the axis of Vzz. These counts move charge from anions to cations, so they compare only between sites with like neighbours, and to about 0.03 electron. A positive imbalance makes Vzz more positive, but uneven p orbitals, which aren't counted, often outweigh it.", "The isomer shift is against Ir metal, from the density at the nucleus by a straight line that is fitted to the measured shifts of 7 sites. So few sites make the known error itself unsure, and five of them are complex ions, which we calculated in salts of our own choice."]}, "run_times": {"this_property": ["r²SCAN single point with electric field gradients (12 atoms, 1,125 k-points): 34 s on 16 vCPUs (Intel Xeon).", "r²SCAN single point with electric field gradients on a coarser k-mesh as a check (12 atoms, 540 k-points): 2.0 min on 4 vCPUs (Intel Xeon).", "r²SCAN single point (12 atoms, 540 k-points): 24 s on 16 vCPUs (AMD EPYC).", "Together these used 23 vCPU-minutes."]}}